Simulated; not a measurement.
{"formula": "Ni(SCN)2", "space_group": "C2/m", "property": "dielectric response", "method": {"name": "r²SCAN+rVV10 finite displacements for the vibrations and the Born charges, by forces and Berry phases, and HSE06 perturbation theory for the electronic permittivity, at 0 K, in its magnetic order", "program": "dft", "known_error": "In our tests of this method on magnetic insulators in which HSE06 gave a value, most of them with a U, the electronic permittivity was typically 5% from the measured one (12 crystals, whose mean errors reached 10%), and the static one typically 7% (15, many measured at room temperature, whose mean errors reached 21%), but no tested crystal was made of layers or chains."}, "notes": ["The indices and the reflectance, at normal incidence, hold well below the gap and above the vibrations, and the polarisability is by Clausius and Mossotti's relation. A single permittivity is a mean over directions, and the single index and the reflectance follow from the mean electronic permittivity. The principal indices are listed lowest first, and the birefringence is their spread.", "Tensors have x along a and y in the plane of a and b, and a Born tensor is that of the atom at its site's listed position, with a row for each direction of the field.", "The listed frequencies are harmonic, at Γ and transverse, with each degenerate set given once. Stability away from Γ wasn't calculated.", "The remaining notes are on the crystal's structure and ground state.", "Without a U, the gap in r²SCAN+rVV10 of a compound with moments on an open d shell can be several times too narrow.", "r²SCAN+rVV10 can choose the wrong magnetic order, or give one to a crystal that really has none."], "caution": "Some of these results are doubtful; see the notes after them.", "structure": {"cell": {"a": 10.399, "b": 3.607, "c": 6.087, "beta": 106.73}, "sites": [["Ni", "2a", 0, 0, 0], ["C", "4i", 0.2347, 0, 0.7869], ["N", "4i", 0.1327, 0, 0.8304], ["S", "4i", 0.3812, 0, 0.7349]], "relaxed_in": "r²SCAN+rVV10", "starting_structure": "a measured one from the Crystallography Open Database"}, "values": {"static_permittivity": 5.27, "electronic_permittivity": 4.15, "ionic_permittivity": 1.11, "refractive_index": 2.04, "principal_refractive_indices": [1.775, 1.945, 2.351], "birefringence": 0.576, "reflectance_below_the_gap": 0.117, "electronic_polarisability_Å3_per_formula_unit": 13.4, "static_permittivity_tensor": [[6.69, 0, 0.65], [0, 5.61, 0], [0.65, 0, 3.5]], "electronic_permittivity_tensor": [[5.52, 0, 0.13], [0, 3.78, 0], [0.13, 0, 3.16]], "born_charges_e": [{"site": "Ni", "mean": 1.53, "tensor": [[1.48, 0, 1.04], [0, 2.13, 0], [0.3, 0, 0.99]]}, {"site": "C", "mean": 0.81, "tensor": [[2.38, 0, -0.45], [0, 0, 0], [0.11, 0, 0.06]]}, {"site": "N", "mean": -0.92, "tensor": [[-1.9, 0, 0.17], [0, -0.48, 0], [-0.09, 0, -0.37]]}, {"site": "S", "mean": -0.67, "tensor": [[-1.22, 0, -0.24], [0, -0.59, 0], [-0.18, 0, -0.19]]}], "infrared_active_frequencies_cm-1": [167, 190, 223, 243, 324, 455, 459, 807, 2186], "permittivity_that_each_adds": [0.58, 0.35, 0.01, 0.04, 0.04, 0.01, 0.01, 0.01, 0.05], "other_optical_frequencies_cm-1": [153, 179, 197, 200, 267, 463, 464, 813, 2189], "highest_polar_longitudinal_frequency_cm-1": 2214}, "ground_state": {"method": "r²SCAN+rVV10", "program": "dft", "energy_above_hull_meV_per_atom": 313, "magnetic_order": "antiferromagnetic"}, "notes_on_the_results": {"notes": ["Those differ slightly, which adds to the error of any difference between the runs, and can by itself fail a check.", "Perturbation theory here doesn't take r²SCAN with spin, so the electronic permittivity is HSE06's, on the same structure. The field's k-mesh was a little too coarse. So HSE06's response is corrected by half of the change that PBEsol+U shows from that mesh to a converged one, since HSE06's electronic permittivity changed by about that share in our tests. Uncorrected, the mean electronic permittivity is 4.12.", "Light that passes straight through the layers has indices of 1.945 and 2.348, which differ by 0.403.", "For a field straight across the layers the static permittivity is 3.50. Of the 1.11 that the ions add to the mean permittivity, 0.58 comes from the vibration at 167 cm⁻¹ (kinetic energy 66% Ni and 23% S) and 0.35 from that at 190 cm⁻¹ (62% Ni and 32% S). The polar vibrations' mean frequency, weighted by what each adds and taken over inverse squares, is 186 cm⁻¹.", "The lowest optical vibration's kinetic energy is 89% S and 10% C, and the highest one's 59% C and 41% N.", "Where the gap without exact exchange is narrow or closed, as it is here, HSE06's electronic permittivity can be far off.", "The structure's symmetry forbids piezoelectricity.", "For comparison, the crystal was relaxed again and calculated wholly in PBEsol, with a U of 6.2 eV on Ni, without dispersion forces. Its volume there is 7.1% larger. Its gap on the k-mesh is then 1.79 eV. That gives a mean electronic permittivity of 4.26 and a static one of 5.43, with the lowest vibration at 139 cm⁻¹. That relaxation, and any run in PBEsol with phonons or Berry phases, count in this record's times, but not in its values."]}, "run_times": {"this_property": ["r²SCAN+rVV10 finite-difference Γ-point phonons with their ground state (14 atoms, 80 k-points, spin-polarised): 2.1 min on 16 vCPUs (Intel Xeon).", "r²SCAN+rVV10 single point with Berry-phase polarisation, 15 runs (14 atoms, 8×8×8 k-mesh, spin-polarised): 20 s to 1.7 min each on 16 vCPUs (Intel Xeon), summing to 17 min.", "HSE06 single point (14 atoms, 25 k-points, spin-polarised): 50 s on 16 vCPUs (Intel Xeon).", "HSE06 DFPT permittivity and Born charges with their ground state (14 atoms, 25 k-points, spin-polarised): 14 min on 32 vCPUs (Intel Xeon).", "PBEsol+U single point (14 atoms, 54 k-points, spin-polarised): 12 s on 4 vCPUs (AMD EPYC).", "PBEsol+U single point (14 atoms, 180 k-points, spin-polarised): 5 s on 16 vCPUs (Intel Xeon).", "PBEsol+U single point with band energies, 6 runs (14 atoms, 180 k-points, spin-polarised): from 6 s (bands at 15 k-points) to 16 s (bands at 104 k-points) on 16 vCPUs, summing to 73 s.", "PBEsol+U DFPT permittivity and Born charges with their ground state (14 atoms, 25 k-points, spin-polarised): 44 s on 16 vCPUs (Intel Xeon).", "PBEsol+U DFPT permittivity and Born charges with their ground state (14 atoms, 80 k-points, further k-points of its own for the field's response, spin-polarised): 35 s on 16 vCPUs (Intel Xeon).", "PBEsol+U relaxation, 3 runs (14 atoms, spin-polarised): from 9 s (54 k-points, 2 steps) to 14 s (54 k-points, 10 steps) on 16 vCPUs (AMD EPYC), summing to 35 s.", "PBEsol+U DFPT Γ-point phonons, permittivity and Born charges with their ground state (14 atoms, 80 k-points, further k-points of its own for the field's response, spin-polarised): 43 s on 16 vCPUs (Intel Xeon).", "Together these used 14 vCPU-hours."]}}